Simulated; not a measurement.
{"formula": "CaPt3O6", "space_group": "Cmmm", "property": "relaxed structure and formation energy", "method": {"name": "r²SCAN", "program": "our DFT code", "known_error": "On oxides and halides in our tests, it missed measured formation enthalpies by 0.07 eV per atom and volumes by 1% on average. Its competing phases and elements may have used any of our builds. Put on one zero, their energies agreed within 0.13 meV per atom in nine of ten, but about one magnetic run in fifty ended in another state."}, "notes": ["A learned potential took the relaxation's first steps, and DFT finished it. No distortion of lower symmetry was looked for, except any that an order of spins or orbitals brings, so the crystal may be unstable against one.", "The values with spin–orbit coupling rest on a further run, with no atom moved. All the others leave it out. In our tests on six compounds, our DFT code and VASP differed by 0.01 eV per atom on average in the coupling's effect on the formation energy.", "The hull is built from a list of measured and predicted phases of these elements, in the same method. Most of those were relaxed by a learned potential and then loosely by DFT, which in a few left the potential's cell as it was.", "In our tests the cohesive energies of 22 transition metals missed by 0.4 eV per atom on average, and a compound carries its elements' errors in proportion.", "A label such as Pt1 counts that element's sites, in the structure's order.", "The formation energy is relative to fcc Ca, fcc Pt and O₂ molecules.", "Our list of phases has no other structure of this formula, so none was compared."], "caution": "Some of these results are doubtful; see the notes after them.", "structure": {"cell": {"a": 7.228, "b": 10.181, "c": 3.228}, "sites": [["Ca", "2a", 0, 0, 0], ["Pt", "2b", 0.5, 0, 0], ["Pt", "4f", 0.25, 0.25, 0.5], ["O", "4j", 0, 0.1625, 0.5], ["O", "8p", 0.2059, 0.3699, 0]], "relaxed_in": "r²SCAN", "before_relaxation": {"source": "a calculated one, made by putting other elements into a structure from the Materials Project or the Crystallography Open Database and relaxing it with the learned potential PET-OMat", "space_group": "Cmmm", "cell": {"a": 7.272, "b": 10.261, "c": 3.284}, "sites": [["Ca", "2a", 0, 0, 0], ["Pt", "2b", 0.5, 0, 0], ["Pt", "4f", 0.25, 0.25, 0.5], ["O", "4j", 0, 0.1614, 0.5], ["O", "8p", 0.2056, 0.3698, 0]]}}, "values": {"formation_energy_eV_per_atom": -1.242, "energy_above_hull_meV_per_atom": 0, "cohesive_energy_eV_per_atom": 4.86, "band_gap_eV": 0.31, "gap_is_direct": true, "least_direct_gap_eV": 0.31, "density_g_per_cm3": 10.08, "volume_Å3_per_atom": 11.88, "magnetic_order": "none", "formation_energy_with_spin_orbit_eV_per_atom": -1.256, "band_gap_with_spin_orbit_eV": 0.27, "least_direct_gap_with_spin_orbit_eV": 0.28, "dimensions_of_bonding": 3, "is_polar": false, "nearest_neighbours_Å": {"Pt–O": 1.99, "Ca–O": 2.31}, "neighbours": {"Ca": "8 O (4 at 2.31 and 4 at 2.50 Å)", "Pt1": "4 O at 1.99 Å [PtO₄ square, angles 83 to 97°]", "Pt2": "6 O (2 at 2.01 and 4 at 2.05 Å) [PtO₆ octahedron, angles 76 to 104°]", "O1": "2 Pt at 2.01 Å (128° apart) and 2 Ca at 2.31 Å", "O2": "3 Pt (1 at 1.99 and 2 at 2.05 Å) and 1 Ca at 2.50 Å"}, "shortest_distances_of_other_pairs_Å": {"Ca–Ca": 3.23, "Pt–Pt": 3.23, "Ca–Pt": 3.51}, "lowest_mixture_of_other_formulas": [{"formula": "Ca2Pt3O8", "space_group": "R-3m", "share_of_atoms": 0.65, "formation_energy_eV_per_atom": -1.543, "structure_is_from": "the Materials Project"}, {"formula": "Pt3O4", "space_group": "Pm-3n", "share_of_atoms": 0.35, "formation_energy_eV_per_atom": -0.575, "structure_is_from": "the Materials Project"}], "energy_above_that_mixture_meV_per_atom": -37}, "notes_on_the_results": {"notes": ["With a gap as narrow as this crystal's, r²SCAN can put the wrong valley lowest, as it does in Ge.", "Through its 8 O, Ca shares edges with 2 Ca and 10 Pt. Through its 4 O, Pt1 shares edges with 2 Ca, and corners with 8 Pt (Pt–O–Pt 121°). Through its 6 O, Pt2 shares edges with 4 Ca and 2 Pt, and corners with 6 Pt (Pt–O–Pt 121 to 128°).", "The relaxed crystal is itself among the listed phases, one built by analogy with a form of MgPt₃O₆.", "No moments survive from a start with parallel spins.", "The band gap is direct, at the zone-boundary point k = (0, 1, 0.5). Here k is in the reciprocal axes of the conventional cell.", "Spin–orbit coupling changes the gap by at most a third, and on average narrows the direct gaps by under a third of the least one, so the bands are taken not to be inverted by it.", "In r²SCAN, a gap as narrow as this crystal's is often half the real one, or less."]}, "run_times": {"relaxation_and_ground_state": ["The learned potential PET-MAD, first guess at the structure, which DFT may not use (10 atoms): 10 s on 4 vCPUs (Intel Xeon).", "Our DFT code, r²SCAN single point, 6 runs (10 atoms): from 4 s (96 k-points, light settings) to 14 s (300 k-points) on 4 vCPUs, summing to 47 s.", "Our DFT code, r²SCAN relaxation (10 atoms, 144 k-points, 6 steps): 15 s on 4 vCPUs (Intel Xeon Platinum 8259CL).", "Our DFT code, r²SCAN single point with band energies, 3 runs (10 atoms, 180 k-points): from 7 s (bands at 33 k-points) to 13 s (bands at 189 k-points) on 4 vCPUs, summing to 29 s.", "Our DFT code, r²SCAN+SOC single point with band energies, 2 runs (10 atoms, 96 k-points): 17 s (bands at 11 k-points) and 45 s (with a search for the band edges over many further k-points) on 4 vCPUs (Intel Xeon).", "Together these used 11 vCPU-minutes."]}}